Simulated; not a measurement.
{"formula": "Cs4ZnGe2O7", "space_group": "P-1", "property": "relaxed structure and formation energy", "method": {"name": "r²SCAN", "program": "dft", "known_error": "On oxides and halides in our tests, it missed measured formation enthalpies by 0.07 eV per atom and volumes by 1% on average. Its competing phases and elements may have used any of our builds. Put on one zero, their energies agreed within 0.13 meV per atom in nine of ten, but about one magnetic run in fifty ended in another state."}, "notes": ["A learned potential took the relaxation's first steps, and DFT finished it. No distortion of lower symmetry was looked for, except any that an order of spins or orbitals brings, so the crystal may be unstable against one.", "The hull is built from a list of measured and predicted phases of these elements, in the same method. Most of those were relaxed by a learned potential and then loosely by DFT, which in a few left the potential's cell as it was.", "A label such as Cs1 counts that element's sites, in the structure's order.", "The formation energy is relative to bcc Cs, hcp Zn, diamond Ge and O₂ molecules.", "Our list of phases has no other structure of this formula, so none was compared.", "The gap in r²SCAN is typically 20 to 30% too narrow, by our tests."], "values": {"formation_energy_eV_per_atom": -1.804, "energy_above_hull_meV_per_atom": 50, "cohesive_energy_eV_per_atom": 4.08, "band_gap_eV": 2.95, "gap_is_direct": false, "least_direct_gap_eV": 3.09, "density_g_per_cm3": 4.55, "volume_Å3_per_atom": 22.26, "magnetic_order": "none", "dimensions_of_bonding": 3, "is_polar": false, "nearest_neighbours_Å": {"Ge–O": 1.72, "Zn–O": 2.01, "Cs–O": 2.96}, "neighbours": {"Cs1": "8 O at 3.02 to 3.69 Å and 3 Ge (1 at 3.56, 1 at 3.67 and 1 at 3.73 Å)", "Cs2": "6 O at 2.96 to 3.36 Å", "Zn": "4 O (2 at 2.01 and 2 at 2.04 Å) [ZnO₄ square, angles 82 to 98°]", "Ge": "4 O at 1.72 to 1.79 Å [GeO₄ tetrahedron, angles 97 to 118°]", "O1": "2 Ge at 1.79 Å (180° apart) and 4 Cs (2 at 3.34 and 2 at 3.36 Å)", "O2": "1 Ge at 1.77 Å, 1 Zn at 2.04 Å (Ge–O–Zn 90°) and 3 Cs (1 at 3.01, 1 at 3.26 and 1 at 3.42 Å)", "O3": "1 Ge at 1.72 Å and 5 Cs (4 at 2.96 to 3.18 and 1 at 3.69 Å)", "O4": "1 Ge at 1.78 Å, 1 Zn at 2.01 Å (Ge–O–Zn 91°) and 4 Cs at 3.00 to 3.27 Å"}, "shortest_distances_of_other_pairs_Å": {"Zn–Ge": 2.7, "Ge–Ge": 3.58, "Cs–Zn": 3.8, "Cs–Cs": 3.88}, "lowest_mixture_of_other_formulas": [{"formula": "Cs2ZnGeO4", "space_group": "Pca2_1", "share_of_atoms": 0.571, "formation_energy_eV_per_atom": -1.826, "structure_is_by_analogy": true}, {"formula": "Cs2GeO3", "space_group": "P2_1/c", "share_of_atoms": 0.429, "formation_energy_eV_per_atom": -1.891, "structure_is_from": "the Materials Project"}], "energy_above_that_mixture_meV_per_atom": 50}, "structure": {"cell": {"a": 6.672, "b": 7.624, "c": 7.585, "alpha": 114.66, "beta": 107.75, "gamma": 100.6}, "sites": [["Cs", "2i", 0.1835, 0.7742, 0.4174], ["Cs", "2i", 0.4359, 0.7225, 0.9554], ["Zn", "1a", 0, 0, 0], ["Ge", "2i", 0.2774, 0.2718, 0.4185], ["O", "1h", 0.5, 0.5, 0.5], ["O", "2i", 0.0163, 0.2579, 0.2505], ["O", "2i", 0.2941, 0.2599, 0.6436], ["O", "2i", 0.3028, 0.0582, 0.2193]], "relaxed_in": "r²SCAN", "before_relaxation": {"source": "a calculated one from the Open Quantum Materials Database", "space_group": "P-1", "cell": {"a": 6.548, "b": 7.489, "c": 7.492, "alpha": 114.36, "beta": 107.54, "gamma": 100.94}, "sites": [["Cs", "2i", 0.1821, 0.762, 0.4027], ["Cs", "2i", 0.441, 0.7234, 0.9526], ["Zn", "1a", 0, 0, 0], ["Ge", "2i", 0.2728, 0.2682, 0.423], ["O", "1h", 0.5, 0.5, 0.5], ["O", "2i", 0.0082, 0.2593, 0.2534], ["O", "2i", 0.2909, 0.2561, 0.6525], ["O", "2i", 0.3029, 0.0509, 0.2227]]}}, "notes_on_the_results": {"notes": ["Through its 4 O, Zn shares edges with 2 Ge. Through its 4 O, Ge shares an edge with 1 Zn, and a corner with 1 Ge (Ge–O–Ge 180°). That count leaves out Cs.", "No moments survive from a start with parallel spins.", "The band gap is indirect, from the zone-boundary point k = (0.5, −0.5, 0) to Γ. The least direct gap lies at Γ. Here k is in the reciprocal axes of the conventional cell."]}, "run_times": {"relaxation_and_ground_state": ["The learned potential PET-MAD, first guess at the structure, which DFT may not use (14 atoms): 9 s on 4 vCPUs (AMD EPYC).", "r²SCAN single point, 2 runs (14 atoms): 8 s (36 k-points, spin-polarised) and 17 s (150 k-points) on 16 vCPUs (Intel Xeon).", "r²SCAN relaxation (14 atoms, 36 k-points, 6 steps): 12 s on 16 vCPUs (Intel Xeon).", "r²SCAN single point with band energies, 2 runs (14 atoms, 36 k-points): 9 s (bands at 52 k-points) and 14 s (bands at 124 k-points) on 16 vCPUs (Intel Xeon).", "r²SCAN single point with band energies (14 atoms, 36 k-points, bands at 15 k-points): 14 s on 4 vCPUs (Intel Xeon).", "Together these used 18 vCPU-minutes."]}}